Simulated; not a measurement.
{"formula": "W7MoSe16", "space_group": "P-6m2", "property": "doping limits", "method": {"name": "r²SCAN+rVV10 supercells of the charged native defects, at one k-point, corrected for their size, and set against HSE06's band edges", "program": "VASP 6.6.1, with our DFT code for the band edges and the permittivity, and pydefect 0.10.1 for the correction", "known_error": "Where two crystals' limits differed by 0.75 eV or more, the one with the lower value had reached the higher measured carrier density in 26 of 26 p-type pairs, mostly against three oxides, and 36 of 47 n-type ones, and in wide gaps the limits can be too hopeful by 0.7 eV or more."}, "notes": ["A limit is the Fermi level at which the first of these native defects costs nothing, and says nothing of whether a dopant dissolves or is shallow."], "caution": "The crystal's structure or ground state is in some doubt; see the notes after the results.", "values": {"host_band_gap_eV": 1.48, "p_type_limit_above_valence_band_eV": -1.69, "n_type_limit_below_conduction_band_eV": -0.98, "growth_for_these_limits": "the best for each doping", "are_only_lower_bounds": true}, "structure": {"cell": {"a": 6.602, "c": 13.143}, "sites": [["W", "1a", 0, 0, 0], ["W", "3j", 0.5, 0.5, 0], ["W", "3k", 0.8327, 0.1673, 0.5], ["Mo", "1d", "1/3", "2/3", 0.5], ["Se", "2g", 0, 0, 0.3737], ["Se", "2h", "1/3", "2/3", 0.1267], ["Se", "6n", 0.5001, 0.4999, 0.3734], ["Se", "6n", 0.8333, 0.1667, 0.1267]], "relaxed_in": "r²SCAN+rVV10", "starting_structure": "an ordered model of a disordered alloy, made by putting other elements into a structure from the Materials Project or the Crystallography Open Database and relaxing it with the learned potential PET-OMat"}, "ground_state": {"method": "r²SCAN+rVV10", "program": "our DFT code", "energy_above_hull_meV_per_atom": 0, "magnetic_order": "none"}, "notes_on_the_results": {"notes": ["The limits are from vacancies of W, Mo and Se; interstitial W, Mo and Se; the antisites Se on W, Se on Mo, W on Se and Mo on Se. Of the sites of Se, only three were calculated. Net charges are in brackets, with any spin. With its electrons paired, each is taken at its usual charges, or, if it has none, at growing charges of both signs, up to one that is too great for it, and beyond 4 only as far as its ions' full charges lead. Unpaired electrons are tried where one of those states has a level for them. A listed state needn't be the defect's stable one anywhere in the gap, and at a high charge may include carriers that the host traps beside it. The supercell has 72 atoms, and its images lie 11.4 Å apart. There, at one mean-value k-point, away from Γ, VASP relaxed 142 defect structures with PBEsol, and then, with r²SCAN+rVV10, each defect's best at each charge that it held. A relaxation stops, often at its first step in the second functional, once it is predicted to gain under 4 meV more in the first or 8 meV in the second, and that gain is counted. One that runs out of steps may have up to 50 meV left. The size correction (after Kumagai and Oba) uses a static permittivity of 6.4 to 14.8 by axis.", "Aligned by the mean electrostatic potential, HSE06's valence-band top lies 0.19 eV below r²SCAN+rVV10's, and its conduction-band bottom 0.20 eV above r²SCAN+rVV10's, whose gap is 1.09 eV with the supercell's settings. These values leave out spin–orbit coupling, which narrows the ground state's gap by 0.07 eV. The chemical potentials are bounded by the crystal's competing phases, calculated in our DFT code with r²SCAN+rVV10 at 0 K. Any lower form of its own formula is ignored.", "p-type limit: −1.69 eV, counted from the valence-band top into the gap, and so inside the band. Only with the Fermi level there would interstitial Mo (4+) cost nothing. This is in the growth that favours p-type doping most, with chemical potentials, counted from the elements at 0 K, of −1.84 eV for W, −2.28 eV for Mo and 0.00 eV for Se, in equilibrium with elemental Se, solid WSe₂ from the Materials Project and solid W₂MoSe₆ from our own calculations.", "In that growth, with the Fermi level at the valence-band top, the formation energies, in the order in which the donors would pin it, are 6.78 eV for interstitial Mo (4+), 5.10 eV for interstitial Mo (3+, spin 3/2), 7.43 eV for interstitial W (4+), 5.99 eV for interstitial W (3+, spin 3/2), 5.45 eV for interstitial Mo (2+, spin 2), 2.83 eV for Se on Mo (+, spin 1/2), 6.57 eV for interstitial W (2+, spin 1), 6.98 eV for Mo on Se (2+), 7.01 eV for W on Se (2+), 6.40 eV for interstitial Mo (+, spin 3/2), 6.78 eV for Mo on Se (+, spin 1/2), 7.18 eV for W on Se (+, spin 1/2) and 7.45 eV for interstitial W (+, spin 1/2). Where a defect costs more at a greater charge, by these energies it never takes that charge with the Fermi level in the gap. Interstitial Mo (4+) has 6 Se at 2.52 to 2.55 Å.", "n-type limit: −0.98 eV, counted from the conduction-band bottom into the gap, and so inside the band. Only with the Fermi level there would the Se vacancy (2−) and the W vacancy (4−, spin 1) cost nothing. This is in the growth that favours n-type doping most, with chemical potentials, counted from the elements at 0 K, of −0.16 eV for W, −0.59 eV for Mo and −0.84 eV for Se, in equilibrium with solid WSe₂ from the Materials Project and solid W₂MoSe₆ from our own calculations.", "In that growth, with the Fermi level at the conduction-band bottom, the formation energies, in the order in which the acceptors would pin it, are 1.96 eV for the Se vacancy (2−), 3.93 eV for the W vacancy (4−, spin 1), 4.05 eV for the Mo vacancy (4−, spin 1), 3.66 eV for the W vacancy (3−, spin 1/2), 3.70 eV for the Mo vacancy (3−, spin 1/2), 5.42 eV for Se on W (4−), 6.40 eV for W on Se (4−), 6.79 eV for Mo on Se (4−), 1.73 eV for the Se vacancy (−, spin 1/2), 4.21 eV for interstitial Se (2−), 4.69 eV for Se on W (2−), 4.71 eV for Se on Mo (2−), 4.90 eV for Mo on Se (2−, spin 1), 5.26 eV for W on Se (2−, spin 1), 4.54 eV for interstitial Se (−, spin 1/2), 4.60 eV for Mo on Se (−, spin 1/2), 4.95 eV for W on Se (−, spin 1/2), 5.00 eV for Se on W (−, spin 1/2) and 5.00 eV for Se on Mo (−, spin 1/2). Where a defect costs more at a greater charge, by these energies it never takes that charge with the Fermi level in the gap. Around the Se vacancy (2−), its 2 nearest W (at first 2.53 Å away) move about 0.1 Å inwards, and its nearest Mo (at first 2.53 Å away) moves about 0.1 Å outwards.", "The Se vacancy (2+), the Se vacancy (+), interstitial W (5+), Se on W (2+), Se on W (+), Se on Mo (2+), W on Se (4+), W on Se (3+), Mo on Se (4+) and Mo on Se (3+) are left out, since each doesn't hold that charge here, and takes electrons from the valence band or from distant atoms. Se on W (6−), Se on W (3−), Se on W (5−), Se on Mo (4−), Se on Mo (3−), W on Se (3−) and Mo on Se (3−) are left out, since each doesn't hold that charge here, and gives electrons to the conduction band or to distant atoms. Whether a defect holds a charge was tested only in PBEsol or r²SCAN, so a state that is left out might be held with the Fermi level between r²SCAN's band edge and HSE06's. Both limits lie beyond r²SCAN's own band edges, so such a state could pin the Fermi level sooner. W on Mo and Mo on W weren't calculated, being neutral at the ions' usual charges. But such an added ion may take another charge, so a limit may be too hopeful. A hole or an electron in a wide orbital that is made of a band's own states is taken to move with that band's edge from r²SCAN to HSE06. The formation energies above include that change, which is 0.41 eV for Se on W (4−), 0.20 eV for W on Se (2−, spin 1), 0.81 eV for W on Se (4−), 0.20 eV for Mo on Se (2−, spin 1) and 1.22 eV for Mo on Se (4−). Far inside a band, a charge state that wasn't calculated can form first. So may one that the defect doesn't hold at the band's edge. Such a limit can therefore be too hopeful, by up to about 1 eV.", "The remaining notes are on the crystal's structure and ground state.", "At its size, the gap in r²SCAN+rVV10 is typically 20 to 40% too narrow, by our tests, and can be under half the real one."]}, "run_times": {"this_property": ["Our DFT code, r²SCAN single point, 2 runs (24 atoms): 18 s (32 k-points) and 41 s (108 k-points) on 4 vCPUs (AMD EPYC 9R45).", "Our DFT code, r²SCAN single point with band energies (24 atoms, 32 k-points, bands at 40 k-points): 27 s on 16 vCPUs (AMD EPYC).", "Our DFT code, r²SCAN single point with band energies, 3 runs (24 atoms): from 33 s (32 k-points, bands at 8 k-points) to 36 s (75 k-points, bands at 4 k-points) on 4 vCPUs (AMD EPYC), summing to 1.7 min.", "Our DFT code, HSE06 single point with band energies (24 atoms, 32 k-points, bands at 2 k-points): 2.4 min on 32 vCPUs (AMD EPYC).", "Our DFT code, r²SCAN DFPT Γ-point phonons, permittivity and Born charges with their ground state (24 atoms, 75 k-points, further k-points of its own for the field's response): 4.9 min on 16 vCPUs (AMD EPYC).", "pydefect, finite-size charge corrections, 189 runs: 2 to 4 s each on 4 vCPUs, summing to 8.3 min.", "Its runs, timed or not, include those on the perfect crystal, and any on an element, but not those behind its hull of competing phases."]}}